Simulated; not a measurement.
{"formula": "SrHgRuO5", "space_group": "P6_3/m", "property": "relaxed structure and formation energy", "method": {"name": "r²SCAN", "program": "dft", "known_error": "On oxides and halides in our tests, it missed measured formation enthalpies by 0.07 eV per atom and volumes by 1% on average. Its competing phases and elements may have used any of our builds. Put on one zero, their energies agreed within 0.13 meV per atom in nine of ten, but about one magnetic run in fifty ended in another state."}, "notes": ["A learned potential took the relaxation's first steps, and DFT finished it. No distortion of lower symmetry was looked for, except any that an order of spins or orbitals brings, so the crystal may be unstable against one.", "The values with spin–orbit coupling rest on a further run, with no atom moved and the spins started along c. All the others leave it out.", "The hull is built from a list of measured and predicted phases of these elements, in the same method. Most of those were relaxed by a learned potential and then loosely by DFT, which in a few left the potential's cell as it was.", "In our tests the cohesive energies of 22 transition metals missed by 0.4 eV per atom on average, and a compound carries its elements' errors in proportion.", "A label such as Sr1 counts that element's sites, in the structure's order.", "Our list of phases has no other structure of this formula, so none was compared.", "Its gap is called direct or indirect in the zone of the magnetic cell, which is twice as large as the crystal's primitive cell and folds its bands.", "The magnetic orders were compared without spin–orbit coupling, which is strong on Ru, and can change which is lowest.", "r²SCAN can choose the wrong magnetic order, or give one to a crystal that really has none."], "caution": "Some of these results are doubtful; see the notes after them.", "structure": {"cell": {"a": 10.044, "c": 8.001}, "sites": [["Sr", "2b", 0, 0, 0], ["Sr", "4f", "1/3", "2/3", 0.0159], ["Hg", "6h", 0.3237, 0.0121, 0.25], ["Ru", "6h", 0.0188, 0.666, 0.25], ["O", "6h", 0.1268, 0.5442, 0.25], ["O", "6h", 0.2009, 0.1241, 0.25], ["O", "6h", 0.506, 0.3439, 0.25], ["O", "12i", 0.1151, 0.751, 0.0619]], "relaxed_in": "r²SCAN", "before_relaxation": {"source": "a calculated one from the Materials Cloud three-dimensional crystals database, as copied in the data set Massive Atomic Diversity", "space_group": "P6_3/m", "cell": {"a": 10.001, "c": 7.936}, "sites": [["Sr", "2b", 0, 0, 0], ["Sr", "4f", "1/3", "2/3", 0.0155], ["Hg", "6h", 0.3228, 0.012, 0.25], ["Ru", "6h", 0.0201, 0.6663, 0.25], ["O", "6h", 0.1276, 0.5435, 0.25], ["O", "6h", 0.1999, 0.1242, 0.25], ["O", "6h", 0.5066, 0.3448, 0.25], ["O", "12i", 0.1176, 0.7514, 0.0597]]}}, "values": {"formation_energy_eV_per_atom": -1.493, "energy_above_hull_meV_per_atom": 0, "cohesive_energy_eV_per_atom": 4.34, "band_gap_eV": 1.05, "gap_is_direct": false, "least_direct_gap_eV": 1.07, "density_g_per_cm3": 6.69, "volume_Å3_per_atom": 14.56, "magnetic_order": "antiferromagnetic", "kind_of_order_is_decided_in_this_method": true, "net_moment_μB_per_formula_unit": 0.0, "formation_energy_with_spin_orbit_eV_per_atom": -1.493, "band_gap_with_spin_orbit_eV": 1.05, "dimensions_of_bonding": 3, "is_polar": false, "nearest_neighbours_Å": {"Ru–O": 1.76, "Hg–O": 2.04, "Sr–O": 2.6}, "neighbours": {"Sr1": "12 O (6 at 2.67 and 6 at 3.28 Å)", "Sr2": "9 O (3 at 2.60, 3 at 2.70 and 3 at 2.74 Å)", "Hg": "8 O (2 at 2.04 and 6 at 2.65 to 2.90 Å, the nearest two 172° apart)", "Ru": "5 O (2 at 1.76, 1 at 1.77 and 2 at 2.00 Å) [RuO₅ trigonal bipyramid]", "O1 and O2": "1 Ru at 2.00 Å, 1 Hg at 2.04 Å (Ru–O–Hg 113 to 116°) and 2 Sr at 2.60 to 2.67 Å", "O3": "1 Ru at 1.77 Å and 2 Sr at 2.70 Å", "O4": "1 Ru at 1.76 Å, 2 Hg at 2.65 and 2.83 Å and 2 Sr at 2.74 and 3.28 Å"}, "shortest_distances_of_other_pairs_Å": {"Hg–Ru": 3.29, "Sr–Ru": 3.67, "Sr–Sr": 3.75, "Sr–Hg": 3.77}, "lowest_mixture_of_other_formulas": [{"formula": "SrRuO4", "space_group": "I4_1/a", "share_of_atoms": 0.75, "formation_energy_eV_per_atom": -1.81, "structure_is_from": "our own calculations"}, {"formula": "HgO", "space_group": "Pnma", "share_of_atoms": 0.25, "formation_energy_eV_per_atom": -0.403, "structure_is_from": "the Materials Project"}], "energy_above_that_mixture_meV_per_atom": -34}, "notes_on_the_results": {"notes": ["Through its 12 O, Sr1 shares faces with 2 Sr and 6 Hg, edges with 6 Ru, and corners with 6 Sr. Through its 9 O, Sr2 shares faces with 2 Sr and 3 Hg, edges with 3 Hg and 3 Ru, and corners with 3 Sr and 3 Ru. Through its 8 O, Hg shares faces with 4 Sr, edges with 2 Sr and 3 Ru, and corners with 6 Hg and 2 Ru. Through its 5 O, Ru shares edges with 4 Sr and 3 Hg, and corners with 2 Sr and 2 Hg.", "The formation energy is relative to fcc Sr (ferromagnetic in r²SCAN, unlike the real metal; the moments lower that metal by about 8 meV per Sr atom), solid Hg, hcp Ru and O₂ molecules.", "Without a U, the gap in r²SCAN of a compound with moments on an open d shell can be several times too narrow."]}, "run_times": {"relaxation_and_ground_state": ["The learned potential PET-MAD, first guess at the structure, which DFT may not use (48 atoms): 21 s on 4 vCPUs (AMD EPYC).", "r²SCAN single point, 21 runs: from 9 s (48 atoms, 3×3×3 k-mesh, spin-polarised) to 2.2 min (96 atoms, 32 k-points, spin-polarised, light settings) on 16 vCPUs (AMD EPYC), summing to 16 min.", "r²SCAN relaxation, 3 runs (spin-polarised): from 45 s (48 atoms, 36 k-points, 5 steps) to 56 s (48 atoms, 36 k-points, 8 steps) on 16 vCPUs (AMD EPYC), summing to 2.5 min.", "r²SCAN single point with band energies, 3 runs (96 atoms, spin-polarised): from 79 s (6 k-points, bands at 13 k-points) to 4.3 min (40 k-points, bands at 28 k-points) on 16 vCPUs (AMD EPYC), summing to 9.2 min.", "r²SCAN+SOC single point with band energies (96 atoms, 6 k-points, bands at 13 k-points): 5.7 min on 16 vCPUs (AMD EPYC).", "Together these used 9.0 vCPU-hours."]}}